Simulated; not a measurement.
{"formula": "Sr2NiPaO6", "space_group": "C2/m", "property": "Bader charges", "method": {"name": "r²SCAN+U (U = 2.4 eV on Ni), with Bader's analysis of the density", "program": "our DFT code", "known_error": "In our tests on over 100 crystals, our DFT code's and VASP's mean charges of an element differed by 0.01 e in the median, and by about 0.3 e at most, in perchlorates, where our DFT code's match a calculation with all the electrons."}, "notes": ["A Bader charge is not an oxidation state: in a salt it's usually smaller, and in an alloy it also counts how the atoms share the space.", "Our own script averages the atoms' charges, and gives any maximum of the density on a bond between two like atoms of a non-metal or metalloid to those atoms.", "The values leave out spin–orbit coupling.", "The remaining notes are on the crystal's structure and ground state.", "Few compounds of Pa have been made, so a missing competing phase is likelier than usual.", "In our tests on oxides, the gap in r²SCAN with a U missed measured ones by 0.5 eV on average, and was about as often too wide as too narrow.", "r²SCAN+U can choose the wrong magnetic order, or give one to a crystal that really has none."], "caution": "The crystal's structure or ground state is in some doubt; see the notes after the results.", "values": {"mean_charges_e": {"Sr": 1.62, "Ni": 1.48, "Pa": 2.83, "O": -1.26}, "mean_basin_volumes_Å3": {"Sr": 16.5, "Ni": 7.8, "Pa": 15.0, "O": 13.4}}, "structure": {"cell": {"a": 10.002, "b": 5.636, "c": 5.742, "beta": 122.85}, "sites": [["Sr", "4i", 0.2569, 0, 0.7711], ["Ni", "2a", 0, 0, 0], ["Pa", "2d", 0, 0.5, 0.5], ["O", "4i", 0.2534, 0, 0.327], ["O", "8j", 0.0396, 0.236, 0.8079]], "relaxed_in": "r²SCAN+U (U = 2.4 eV on Ni)", "starting_structure": "a calculated one from the Alexandria database"}, "ground_state": {"method": "r²SCAN+U", "program": "our DFT code", "energy_above_hull_meV_per_atom": 53, "magnetic_order": "ferromagnetic", "kind_of_order_is_decided_in_this_method": false}, "notes_on_the_results": {"notes": ["The remaining notes are on the crystal's structure and ground state.", "The magnetic order is undecided, since the lowest states are too close to rank with confidence.", "The gap depends on the order: in r²SCAN+U and on the same k-points, another state, with opposed spins and no net moment, has a gap that is 0.18 eV wider."]}, "run_times": {"this_property": ["Our DFT code, r²SCAN+U single point with Bader charges (10 atoms, 320 k-points, spin-polarised): 35 s on 16 vCPUs (Intel Xeon)."]}}